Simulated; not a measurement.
{"formula": "Zr2AuZn6", "space_group": "P-3m1", "property": "electric field gradients and quadrupole couplings", "method": {"name": "r²SCAN", "program": "dft", "known_error": "These runs use's own PAW data, which differ from the ground state's."}, "notes": ["The gradients are for atoms at rest. Vzz is the tensor's principal value of largest size. A coupling is the size of eQVzz/h, for the isotope's tabulated quadrupole moment Q (Stone, IAEA, INDC(NDS)-0833, 2021).", "Spin–orbit coupling is left out, which can move the gradients at and beside Au. In our tests it moved some heavy elements' by next to nothing, and Bi's in Bi₂Se₃ by over half."], "caution": "Some of these results are doubtful; see the notes after them.", "structure": {"cell": {"a": 5.49, "c": 5.625}, "sites": [["Zr", "2d", "1/3", "2/3", 0.1346], ["Au", "1a", 0, 0, 0], ["Zn", "6i", 0.1806, 0.8194, 0.6653]], "relaxed_in": "r²SCAN", "starting_structure": "a calculated one from the Alexandria database"}, "values": {"sites": {"Zr": {"Vzz_1e21_V_per_m2": 4.57, "asymmetry": 0.0, "isotope": "91Zr", "quadrupole_coupling_size_MHz": 19.4, "highest_NQR_line_MHz": 5.83}, "Au": {"Vzz_1e21_V_per_m2": 7.9, "asymmetry": 0.0, "Vzz_axis": "along c", "isotope": "197Au", "quadrupole_coupling_size_MHz": 105, "highest_NQR_line_MHz": 52.3}, "Zn": {"Vzz_1e21_V_per_m2": 1.89, "asymmetry": 0.99, "isotope": "67Zn", "quadrupole_coupling_size_MHz": 5.57, "highest_NQR_line_MHz": 1.47}}}, "ground_state": {"method": "r²SCAN", "program": "dft", "energy_above_hull_meV_per_atom": 60, "magnetic_order": "none"}, "notes_on_the_results": {"notes": ["By Löwdin's projections in the DFT code, Au's d orbitals hold 9.68 electrons, and dxy + dx²−y² − (dxz + dyz)/2 − dz² is −0.03, with z along the axis of Vzz. These counts move charge from anions to cations, so they compare only between sites with like neighbours, and to about 0.03 electron. A positive imbalance makes Vzz more positive, but uneven p orbitals, which aren't counted, often outweigh it.", "The gradient at Au is less sure than the known error says. Those of linear gold(I) were 11 to 38% too small, and those of square-planar gold(III) up to 1.9 mm/s off, most of all where the measured one is near zero.", "At Zr and Zn, a coarser mesh of k-points may change the gradient by up to a quarter, or by 0.04 × 10²¹ V/m² where it is small.", "Where the asymmetry is near 1, Vzz's sign and axis say little."]}, "run_times": {"this_property": ["r²SCAN single point with electric field gradients (9 atoms, 15×15×15 k-mesh): 61 s on 4 vCPUs (Intel Xeon).", "r²SCAN single point with electric field gradients on a coarser k-mesh as a check (9 atoms, 1,440 k-points): 64 s on 4 vCPUs (Intel Xeon).", "r²SCAN single point (9 atoms, 9×9×9 k-mesh): 28 s on 4 vCPUs (AMD EPYC).", "Together these used 10 vCPU-minutes."]}}